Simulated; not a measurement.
{"formula": "SrNi(SO4)2", "space_group": "R-3", "property": "refractive index and optical absorption", "method": {"name": "r²SCAN+U by independent particles, moved to HSE06's gap, without excitons, local fields, phonons or spin–orbit coupling", "program": "dft", "known_error": "We have no test on magnets, and in our tests on 54 other crystals with direct gaps over 1.2 eV, it missed the refractive index measured below the gap by 3% on average."}, "notes": ["In a magnet one shift for all transitions is crude, and those within an ion's own shell, which colour many such crystals, are missing.", "The onsets share the error of HSE06's gap. In our tests on 44 magnetic insulators of 3d metals, HSE06 missed the measured gap, mostly an edge of absorption, by 0.7 eV on average, and was usually too wide.", "Coordinates of k are in the reciprocal axes of the conventional cell.", "The remaining notes are on the crystal's structure and ground state.", "In our tests on oxides of divalent Mn or Ni, the gap in r²SCAN with a U was mostly too narrow, by up to 1.8 eV.", "r²SCAN+U can choose the wrong magnetic order, or give one to a crystal that really has none."], "caution": "The crystal's structure or ground state is in some doubt; see the notes after the results.", "values": {"refractive_index_at_long_wavelengths": 1.7, "electronic_permittivity": 2.89, "refractive_index_at_589_nm": 1.71, "refractive_index_at_589_nm_by_polarisation": {"across c": 1.72, "along c": 1.7}, "birefringence_at_long_wavelengths": 0.018, "birefringence_at_589_nm": 0.019, "abbe_number": 71, "onset_of_direct_absorption_at_1_per_μm_eV": 6.04, "onset_above_band_gap_eV": 0.21, "onset_of_direct_absorption_at_10_per_μm_eV": 6.11, "direct_absorption_at_589_nm_per_μm": 0, "efficiency_of_an_ideal_solar_cell_0.5_μm_thick_by_direct_absorption_percent": 0.0}, "structure": {"cell": {"a": 4.764, "c": 21.249}, "sites": [["Sr", "3a", 0, 0, 0], ["Ni", "3b", 0, 0, 0.5], ["S", "6c", 0, 0, 0.2459], ["O", "6c", 0, 0, 0.3158], ["O", "18f", 0.0083, 0.3002, 0.225]], "relaxed_in": "r²SCAN+U (U = 2.4 eV on Ni)", "starting_structure": "a calculated one from the Alexandria database"}, "ground_state": {"method": "r²SCAN+U", "program": "dft", "energy_above_hull_meV_per_atom": 23, "magnetic_order": "ferromagnetic", "kind_of_order_is_decided_in_this_method": false}, "notes_on_the_results": {"notes": ["Every transition is moved up by 1.25 eV, which makes the least direct gap 6.03 eV, as in HSE06. The band gap in HSE06 is 5.83 eV, and without a phonon or the flip of a spin nothing is absorbed between the two.", "The transition across r²SCAN+U's least direct gap, at the zone-boundary point k = (0, 0.5, 1), is forbidden or nearly so: its Kane energy 2|p|²/m is under 0.01 eV. The first transition at that point whose mean Kane energy is 1 eV or more lies 3.05 eV higher. But absorption is strong just above that gap, so the transition across the least direct gap doesn't describe the edge.", "The polarisations' onsets lie close together: their spread, from where one reaches 1 per μm to where all do, is 0.02 eV.", "Up to 13 eV, the mean ε₂, smoothed, has peaks of 0.72 at 6.6 eV, 0.66 at 8.3 eV, 3.5 at 10.6 eV and 3.9 at 12.4 eV.", "The remaining notes are on the crystal's structure and ground state.", "The magnetic order is undecided, since the lowest states are too close to rank with confidence."]}, "run_times": {"this_property": ["HSE06 single point with band energies (12 atoms, 49 k-points, bands at 3 k-points, spin-polarised): 22 s on 16 vCPUs (AMD EPYC).", "r²SCAN+U single point with independent-particle optics, 2 runs (12 atoms, 338 k-points, spin-polarised): 20 s (1 k-point for the optics, 32 empty bands) and 4.8 min (43 empty bands) on 16 vCPUs (AMD EPYC).", "Together these used 89 vCPU-minutes."]}}